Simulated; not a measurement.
{"formula": "Tl2ReCl4F2", "space_group": "C2/m", "property": "magnetic ground state among collinear orders", "method": {"name": "r²SCAN+rVV10", "program": "dft", "known_error": "On insulators without a U in our tests, it told rightly whether a magnet has a net moment or is an antiferromagnet in 124 of 135, missed measured ordered moments by 0.4 μB on average, and gave an order to 9 of 22 that really have none. Its competing phases and elements may have used any of our builds. Put on one zero, their energies agreed within 0.13 meV per atom in nine of ten, but about one magnetic run in fifty ended in another state."}, "notes": ["The moments are spins alone, and a site's is that within a sphere whose radius is about 0.4 of its atom's shortest bond. That holds only a third to three quarters of a 4d or 5d ion's spin.", "The values with spin–orbit coupling rest on a further run, with no atom moved and the spins started along c. All the others leave it out.", "Without a U, the gap in r²SCAN+rVV10 of a compound with moments on an open d shell can be several times too narrow.", "With spin–orbit coupling a gap in r²SCAN+rVV10 is usually too narrow, so it needn't be nearer the real one than the gap without.", "The magnetic orders were compared without spin–orbit coupling, which is strong on Re, and can change which is lowest."], "caution": "Some of these results are doubtful; see the notes after them.", "values": {"magnetic_order": "antiferromagnetic", "kind_of_order_is_decided_in_this_method": true, "net_moment_μB_per_formula_unit": 0.0, "site_moments_μB": {"Re": [1.36, -1.36], "Cl": [0.04, -0.04], "F": [0.1, -0.1]}, "with_spin_orbit": {"sizes_of_spin_moments_μB": {"Re": 1.32}}, "without_it_on_the_same_k_points": {"sizes_of_spin_moments_μB": {"Re": 1.36}}, "list_of_orders": [{"order": "the ground state's order (spins opposed in all of the Re–Re pairs at 5.53 Å and half at 6.47 Å)", "energy_meV_per_magnetic_atom": -9.7}, {"order": "spins opposed in all of the Re–Re pairs at 5.53 Å and all at 6.47 Å", "energy_meV_per_magnetic_atom": -8.3}, {"order": "spins opposed in none of the Re–Re pairs at 5.53 Å and half at 6.47 Å", "energy_meV_per_magnetic_atom": -6.5}, {"order": "spins opposed in none of the Re–Re pairs at 5.53 Å and all at 6.47 Å", "energy_meV_per_magnetic_atom": -5.5}, {"order": "parallel spins", "energy_meV_per_magnetic_atom": 0}]}, "structure": {"cell": {"a": 10.998, "b": 6.823, "c": 5.532, "beta": 100.7}, "sites": [["Tl", "4i", 0.3288, 0, 0.6856], ["Re", "2a", 0, 0, 0], ["Cl", "8j", 0.0974, 0.2459, 0.8045], ["F", "4i", 0.1421, 0, 0.2716]], "relaxed_in": "r²SCAN+rVV10", "starting_structure": "a calculated one from the Alexandria database"}, "ground_state": {"method": "r²SCAN+rVV10", "program": "dft", "energy_above_hull_meV_per_atom": 27}, "notes_on_the_results": {"notes": ["By their coarse meshes of k-points, the list's energies can be several meV off.", "Spins are opposed in all of the Re–Re pairs at 5.53 Å and in half at 6.47 Å. The spins form alternating (1 1 −1) layers, 4.2 Å apart.", "This is the lowest state found from 11 collinear starts. The list's distances and energies, per Re, are from rougher runs with fewer k-points, on the structure relaxed from parallel spins. With the two compared states relaxed and with the full k-points, this state lies 9.7 meV per Re below parallel spins. The list leaves out further states, from −3.2 up."]}}